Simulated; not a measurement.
{"series": "Binding of L, with a charge of 0, to give Ga(III) with 3 × L, at a net charge of +3", "what_changes": "the ligand L", "about": "These values are gathered from the members' own records, and the series may have further members that aren't given here. A pair of members is compared in the methods that have both. The methods disagree on it if two put it in opposite orders, each by more than any stated margin, and it's otherwise too close to tell if one is within that margin. Signs are counted likewise. A percentage is null where the mean size is within the margin. Agreement between methods doesn't show that they're right.", "quantities": [{"quantity": "log₁₀ K of binding, with 12 outer waters", "methods_and_checks": ["Single points in def2-TZVPD and SMD water, with any CCSD(T) in a local approximation (DLPNO) and near its basis limit, on B3LYP-D4's structures and vibrations of the lowest forms that a learned potential proposed, at 25 °C. Any CCSD(T) has ωB97M-V's outer waters. All methods share their arrangements, which scatter by about 6 kJ/mol a solute, so small differences between members may be chance. Against 553 binding constants that were measured, or follow from measured constants, ωB97M-V's values with 12 outer waters were 2.5 powers of ten off on average (50% of their mean size), with a mean error of +1.8. The other methods' average misses were: PBE0-D3(BJ) 3.3, r²SCAN-D4 2.9, CCSD(T) 2.5 (on 131). Between like-charged cases that differ only in the ion or the ligand, the 2741 changes were off by 67% of their measured mean size, and 92% of the 1754 of a power of ten or more had the right sign. Within one oxidation state, the 2708 changes were off by 67% of their measured mean size, and 92% of the 1736 of a power of ten or more had the right sign. The check of ωB97M-V, whose marks were 2 powers of ten, 50% and 85%, was missed."], "members": [{"member": "ammonia, as NH₃", "note": "[Ga(NH₃)₂(H₂O)₄]³⁺ + NH₃ ⇌ [Ga(NH₃)₃(H₂O)₃]³⁺ + H₂O.", "ωB97M-V": 3.6, "PBE0-D3(BJ)": 3.7, "r²SCAN-D4": 2.4, "CCSD(T)": 4.0}, {"member": "ethylenediamine, as C₂H₈N₂", "note": "[Ga(C₂H₈N₂)₂(H₂O)₂]³⁺ + C₂H₈N₂ ⇌ [Ga(C₂H₈N₂)₃]³⁺ + 2 H₂O. Its record lists a doubt.", "ωB97M-V": 9.3, "PBE0-D3(BJ)": 8.9, "r²SCAN-D4": 6.4}, {"member": "hydroxylamine, as NH₂OH", "note": "[Ga(NH₂OH)₂(H₂O)₄]³⁺ + NH₂OH ⇌ [Ga(NH₂OH)₃(H₂O)₃]³⁺ + H₂O.", "ωB97M-V": 0.5, "PBE0-D3(BJ)": 0.8, "r²SCAN-D4": 0.5, "CCSD(T)": 0.6}, {"member": "imidazole, as C₃H₄N₂", "note": "[Ga(C₃H₄N₂)₂(H₂O)₄]³⁺ + C₃H₄N₂ ⇌ [Ga(C₃H₄N₂)₃(H₂O)₃]³⁺ + H₂O.", "ωB97M-V": 4.3, "PBE0-D3(BJ)": 4.2, "r²SCAN-D4": 3.3}], "agreement": {"margin": 0.5, "all methods": {"on_each_member's_sign": {"agree": 3, "disagree": 0, "too_close_to_tell": 1}, "on_each_pair's_order": {"agree": 5, "disagree": 0, "too_close_to_tell": 1}}, "PBE0-D3(BJ) against ωB97M-V": {"on_each_member's_sign": {"agree": 3, "disagree": 0, "too_close_to_tell": 1}, "on_each_pair's_order": {"agree": 5, "disagree": 0, "too_close_to_tell": 1}, "mean_difference": -0.025, "mean_absolute_difference_as_percent_of_the_mean_size": 5.1, "mean_absolute_difference_in_changes_between_members_as_percent_of_their_mean_size": 8.5}, "r²SCAN-D4 against ωB97M-V": {"on_each_member's_sign": {"agree": 3, "disagree": 0, "too_close_to_tell": 1}, "on_each_pair's_order": {"agree": 6, "disagree": 0}, "mean_difference": -1.28, "mean_absolute_difference_as_percent_of_the_mean_size": 28.8, "mean_absolute_difference_in_changes_between_members_as_percent_of_their_mean_size": 32.8}, "CCSD(T) against ωB97M-V": {"on_each_member's_sign": {"agree": 1, "disagree": 0, "too_close_to_tell": 1}, "on_each_pair's_order": {"agree": 1, "disagree": 0}, "mean_difference": 0.25, "mean_absolute_difference_as_percent_of_the_mean_size": 12.2, "mean_absolute_difference_in_changes_between_members_as_percent_of_their_mean_size": 9.7}}}, {"quantity": "log₁₀ K of binding, with no outer waters", "methods_and_checks": ["Single points in def2-TZVPD and SMD water, with any CCSD(T) in a local approximation (DLPNO) and near its basis limit, on B3LYP-D4's structures and vibrations of the lowest forms that a learned potential proposed, at 25 °C. Each species' form was chosen by ωB97M-V, allowing for outer waters, and so needn't be its lowest without them, or in another method. Against 553 binding constants that were measured, or follow from measured constants, ωB97M-V's values with no outer waters were 9.3 powers of ten off on average (185% of their mean size), with a mean error of +9.3. The other methods' average misses were: PBE0-D3(BJ) 10.0, r²SCAN-D4 10.1, LC-ωPBE-D3(BJ) 10.4, CCSD(T) 9.1 (on 188). Between like-charged cases that differ only in the ion or the ligand, the 2741 changes were off by 121% of their measured mean size, and 93% of the 1754 of a power of ten or more had the right sign. Within one oxidation state, the 2708 changes were off by 120% of their measured mean size, and 93% of the 1736 of a power of ten or more had the right sign. The check of ωB97M-V, whose marks were 2 powers of ten, 50% and 85%, was missed."], "members": [{"member": "ammonia, as NH₃", "note": "[Ga(NH₃)₂(H₂O)₄]³⁺ + NH₃ ⇌ [Ga(NH₃)₃(H₂O)₃]³⁺ + H₂O.", "ωB97M-V": 6.1, "PBE0-D3(BJ)": 6.9, "r²SCAN-D4": 6.2, "LC-ωPBE-D3(BJ)": 7.1, "CCSD(T)": 6.5}, {"member": "ethylenediamine, as C₂H₈N₂", "note": "[Ga(C₂H₈N₂)₂(H₂O)₂]³⁺ + C₂H₈N₂ ⇌ [Ga(C₂H₈N₂)₃]³⁺ + 2 H₂O. Its record lists a doubt.", "ωB97M-V": 14.3, "PBE0-D3(BJ)": 15.8, "r²SCAN-D4": 14.1, "LC-ωPBE-D3(BJ)": 17.0}, {"member": "hydroxylamine, as NH₂OH", "note": "[Ga(NH₂OH)₂(H₂O)₄]³⁺ + NH₂OH ⇌ [Ga(NH₂OH)₃(H₂O)₃]³⁺ + H₂O.", "ωB97M-V": 4.5, "PBE0-D3(BJ)": 5.6, "r²SCAN-D4": 5.7, "LC-ωPBE-D3(BJ)": 5.4, "CCSD(T)": 4.7}, {"member": "imidazole, as C₃H₄N₂", "note": "[Ga(C₃H₄N₂)₂(H₂O)₄]³⁺ + C₃H₄N₂ ⇌ [Ga(C₃H₄N₂)₃(H₂O)₃]³⁺ + H₂O.", "ωB97M-V": 6.6, "PBE0-D3(BJ)": 6.9, "r²SCAN-D4": 5.9, "LC-ωPBE-D3(BJ)": 7.7}], "agreement": {"margin": 0.5, "all methods": {"on_each_member's_sign": {"agree": 4, "disagree": 0}, "on_each_pair's_order": {"agree": 3, "disagree": 0, "too_close_to_tell": 3}}, "PBE0-D3(BJ) against ωB97M-V": {"on_each_member's_sign": {"agree": 4, "disagree": 0}, "on_each_pair's_order": {"agree": 5, "disagree": 0, "too_close_to_tell": 1}, "mean_difference": 0.925, "mean_absolute_difference_as_percent_of_the_mean_size": 11.7, "mean_absolute_difference_in_changes_between_members_as_percent_of_their_mean_size": 13.0}, "r²SCAN-D4 against ωB97M-V": {"on_each_member's_sign": {"agree": 4, "disagree": 0}, "on_each_pair's_order": {"agree": 3, "disagree": 0, "too_close_to_tell": 3}, "mean_difference": 0.1, "mean_absolute_difference_as_percent_of_the_mean_size": 7.0, "mean_absolute_difference_in_changes_between_members_as_percent_of_their_mean_size": 20.1}, "LC-ωPBE-D3(BJ) against ωB97M-V": {"on_each_member's_sign": {"agree": 4, "disagree": 0}, "on_each_pair's_order": {"agree": 5, "disagree": 0, "too_close_to_tell": 1}, "mean_difference": 1.43, "mean_absolute_difference_as_percent_of_the_mean_size": 18.1, "mean_absolute_difference_in_changes_between_members_as_percent_of_their_mean_size": 18.4}, "CCSD(T) against ωB97M-V": {"on_each_member's_sign": {"agree": 2, "disagree": 0}, "on_each_pair's_order": {"agree": 1, "disagree": 0}, "mean_difference": 0.3, "mean_absolute_difference_as_percent_of_the_mean_size": 5.7, "mean_absolute_difference_in_changes_between_members_as_percent_of_their_mean_size": 12.5}}}, {"quantity": "the product's shortest bond from the centre to that ligand, in Å", "methods_and_checks": ["B3LYP-D4 in C-PCM water, with no outer waters. Each species' form was chosen by ωB97M-V, allowing for outer waters, and so needn't be its lowest without them, or in another method."], "members": [{"member": "ammonia, as NH₃", "note": "In [Ga(NH₃)₃(H₂O)₃]³⁺.", "B3LYP-D4": 2.035}, {"member": "ethylenediamine, as C₂H₈N₂", "note": "In [Ga(C₂H₈N₂)₃]³⁺.", "B3LYP-D4": 2.105}, {"member": "hydroxylamine, as NH₂OH", "note": "In [Ga(NH₂OH)₃(H₂O)₃]³⁺.", "B3LYP-D4": 1.96}, {"member": "imidazole, as C₃H₄N₂", "note": "In [Ga(C₃H₄N₂)₃(H₂O)₃]³⁺.", "B3LYP-D4": 2.006}]}]}